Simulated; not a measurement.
{"formula": "Co8Ga", "space_group": "I4/mmm", "property": "orbital make-up of the electronic states", "method": {"name": "r²SCAN, with Löwdin's projections of the states", "program": "our DFT code", "known_error": "In our tests on 61 crystals, our DFT code and VASP agreed within 0.05 eV on a centre and 1 point on a share nine times in ten, but another choice of orbitals often changes a share by 10 to 60% of itself, and typically moves a centre by 0.1 eV, or by 0.3 for an early metal's d and 0.7 for a metal's p."}, "notes": ["Our DFT code projects the states on free atoms' orbitals, made orthogonal by Löwdin's method, and our own script averages over energy, so counts and shares are approximate.", "A shell's centre is the mean energy of the middle 80% of its filled states, over all its element's atoms, and its marks are the means around their 10% and 90% points. Its count includes its share of the bonds, so a formally empty shell has one too.", "Energies are from the Fermi level, and states are counted down to −12 eV, or −17 for Ga 4s and Ga 4p. A shell may have gaps between its marks, so its centre is a mean and needn't be a level. Weight in a distant band can pull a mark far out, and the centre too.", "Densities of states are of both spins, and are converged to about 5%, except beside narrow peaks and in dips. Those at the Fermi level are averaged over about 0.1 eV, so beside a steep edge they take in its tail.", "The rest of the states lies in shells that aren't named, such as most elements' outer s, or in no orbital, as between the atoms. Most metals' empty p shells aren't projected on, so their neighbours' counts and shares take in part of that weight.", "The remaining notes are on the crystal's structure and ground state.", "r²SCAN puts the magnetic metals Cr, Fe and Co too low in energy beside many of their compounds, so one that has been made can seem unstable, most of all where that element is among its competing phases.", "r²SCAN can give a metal moments that are too large, or that the real one lacks, and can choose the wrong order."], "values": {"filled_shells": {"Co 3d": {"electrons_per_atom": 7.8, "centre_eV": -2.87, "lower_mark_eV": -5.0, "upper_mark_eV": -1.0}, "Ga 4s": {"electrons_per_atom": 1.3, "centre_eV": -7.87, "lower_mark_eV": -10.1, "upper_mark_eV": -2.8}, "Ga 4p": {"electrons_per_atom": 2.8, "centre_eV": -4.42, "lower_mark_eV": -7.3, "upper_mark_eV": -1.4}}, "states_at_the_fermi_level_per_eV_per_atom": 0.59, "mean_states_per_eV_per_atom_in_ranges_from_the_fermi_level": {"−1.5 to 0 eV": 0.97, "−0.3 to 0 eV": 0.64, "0 to 0.3 eV": 0.69, "0 to 1.5 eV": 1.07}, "shares_at_the_fermi_level_percent": {"Co 3d": 84, "Ga 4p": 4, "Ga 4s": 1, "the rest": 11}, "states_at_the_fermi_level_per_eV_per_atom_of_its_element": {"Co 3d": 0.55, "Ga 4s": 0.054, "Ga 4p": 0.22}}, "structure": {"cell": {"a": 7.51, "c": 3.543}, "sites": [["Co", "8h", 0.3279, 0.3279, 0], ["Co", "8i", 0.3391, 0, 0], ["Ga", "2a", 0, 0, 0]], "relaxed_in": "r²SCAN", "starting_structure": "a calculated one from the Alexandria database"}, "ground_state": {"method": "r²SCAN", "program": "our DFT code", "energy_above_hull_meV_per_atom": 23, "magnetic_order": "ferromagnetic"}, "notes_on_the_results": {"notes": ["Within 1.5 eV of the Fermi level the density of states, per eV and atom and averaged over about 0.1 eV, is highest (1.56) at the lower end of that range. Within 1.5 eV of the Fermi level it is lowest (0.59) at the Fermi level."]}, "run_times": {"this_property": ["Our DFT code, r²SCAN single point with density of states (9 atoms, 11×11×11 k-mesh, 20×20×20 k-mesh for the density of states, spin-polarised): 95 s on 16 vCPUs (AMD EPYC)."]}}